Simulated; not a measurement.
{"formula": "NaAg2MnCl6", "space_group": "P1", "property": "magnetic ground state among collinear orders", "method": {"name": "r²SCAN+U (U = 1.7 eV on Mn)", "program": "dft", "known_error": "On oxides and halides with a U in our tests, it told rightly whether a magnet has a net moment or is an antiferromagnet in 158 of 184, missed measured ordered moments by 0.3 μB on average, and gave an order to 10 of 11 that really have none. Its competing phases and elements may have used any of our builds. Put on one zero, their energies agreed within 0.13 meV per atom in nine of ten, but about one magnetic run in fifty ended in another state."}, "notes": ["The moments are spins alone, and a site's is that within a sphere whose radius is about 0.4 of its atom's shortest bond.", "A label such as Ag1 counts that element's sites, in the structure's order.", "The polarisation is averaged over about 0.1 eV."], "caution": "Some of these results are doubtful; see the notes after them.", "structure": {"cell": {"a": 6.571, "b": 6.564, "c": 7.197, "alpha": 89.73, "beta": 117.74, "gamma": 117.86}, "sites": [["Na", "1a", 0, 0, 0], ["Ag", "1a", 0.6059, 0.3085, 0.9043], ["Ag", "1a", 0.6183, 0.8142, 0.4312], ["Mn", "1a", 0.989, 0.4937, 0.4729], ["Cl", "1a", 0.0943, 0.4147, 0.1942], ["Cl", "1a", 0.1351, 0.2509, 0.7055], ["Cl", "1a", 0.4573, 0.8833, 0.6755], ["Cl", "1a", 0.5209, 0.0986, 0.2181], ["Cl", "1a", 0.779, 0.7033, 0.212], ["Cl", "1a", 0.8112, 0.5906, 0.6858]], "relaxed_in": "r²SCAN+U (U = 1.7 eV on Mn)", "starting_structure": "a calculated one from the Alexandria database"}, "values": {"magnetic_order": "ferrimagnetic", "kind_of_order_is_decided_in_this_method": true, "net_moment_μB_per_formula_unit": 4.0, "magnetisation_T": 0.2, "site_moments_μB": {"Ag1": -0.16, "Ag2": -0.27, "Mn": 4.46, "Cl1": -0.03, "Cl3": -0.07, "Cl4": -0.08, "Cl5": -0.08, "Cl6": -0.07}, "spin_polarisation_at_fermi_level_percent": 79, "whole_band_gap_of_the_insulating_spin_eV": 3.62, "list_of_orders": [{"order": "parallel spins on Mn with Ag2 opposed", "energy_meV_per_magnetic_atom": 0}, {"order": "spins opposed in half of the Mn–Mn pairs at 6.57 Å, all at 7.14 Å and none at 7.20 Å", "energy_meV_per_magnetic_atom": 12.0}, {"order": "spins opposed in half of the Mn–Mn pairs at 6.57 Å, none at 7.14 Å and none at 7.20 Å", "energy_meV_per_magnetic_atom": 13.3}, {"order": "spins opposed in none of the Mn–Mn pairs at 6.57 Å, all at 7.14 Å and all at 7.20 Å", "energy_meV_per_magnetic_atom": 13.3}, {"order": "spins opposed in all of the Mn–Mn pairs at 6.57 Å, all at 7.14 Å and none at 7.20 Å", "energy_meV_per_magnetic_atom": 17.8}]}, "ground_state": {"method": "r²SCAN+U", "program": "dft", "energy_above_hull_meV_per_atom": 21}, "notes_on_the_results": {"notes": ["By their coarse meshes of k-points, the list's energies can be several meV off.", "The crystal's relaxation moved far from the starting structure.", "This is the lowest state found from 38 collinear starts. The list's distances and energies, per Mn, are from rougher runs with fewer k-points, on the structure relaxed from parallel spins. With the full k-points, and relaxed only where that promised a gain, the best other state whose large spins aren't parallel lies 14.2 meV per Mn higher. The list leaves out further states, from +14.8 up.", "The electrons with a U may settle in several states, and this is the lowest that a search found in this cell.", "It is a half-metal, with its gap in the minority spin. The polarisation's average reaches an edge of that gap, so the polarisation isn't a half-metal's 100% in the other spin, and the crystal may only be near one.", "The crystal comes out as a metal with its U, which suits insulators: a U favours moments, and an order of charges or orbitals that would open a gap can be missed."]}}